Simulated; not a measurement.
{"film": "amorphous In–Ga oxide (In:Ga = 1:2)", "defect": "two H in an oxygen vacancy", "method": "Plane-wave PAW DFT in VASP 6.6.1, with the potentials In_d, Ga_d_GW, Zn, O and H, at 450 eV, in a periodic amorphous cell of about 72 metal atoms, made self-consistent at the one k-point (¼, ¼, ¼). Each run begins with a rough one in PBEsol, which in a charged cell gives a BRMIX warning, as it starts from neutral atoms. Every run is a single point at a structure that r²SCAN relaxed in our DFT code, in a cell that a learned potential had quenched. A defect's structure is a minimum from a search about one site. It needn't be the lowest there, nor its charge the stable one. The cell has one defect for about 100 O, and a uniform background cancels any charge. Its O are matched to the perfect film's by the least movement, which also names any vacant site, and a distance from the defect is from the nearest of that site and its H. r²SCAN and LAK are meta-GGAs, and HSE06 is a screened hybrid. A quadrupole coupling, as NMR sees it, is C_Q = eQV_zz/h, where V_zz is the largest principal value in size of the electric field gradient at the nucleus, with the atoms at rest and no spin. η is that tensor's asymmetry, from 0 to 1, and near 1 the sign of C_Q means little. Q is 2.85783 for ²H, −25.58 for ¹⁷O, 772 for ¹¹⁵In, 107 for ⁷¹Ga and 122 for ⁶⁷Zn, in mb (Pyykkö, Mol. Phys. 116, 1328, 2018), the last good to 8%. The cores are frozen, so their polarisation is left out. The atoms described are any H, any hydroxyl's O, the nearest metal to any H on metal and, where electrons are trapped, the nearby metal or pair of metals whose spheres gain most s electrons in r²SCAN. Beside an H, those must also match the metals that hold the electrons in our DFT code. If that leaves no O or no metal, the most changed one is added, which is that within 4 Å whose 1s level the defect moves most, up or down. In, Ga and Zn count as bonded to O within 2.65, 2.35 and 2.5 Å, and to H within 2.45, 2.2 and 2.25, and H to O within 1.3.", "film's_making": "The film is modelled by 8 cubic, periodic and stoichiometric cells of 180 atoms, with no surface and no hydrogen of their own. A learned potential cooled each from a melt, at 10 K/ps from 1,900 to 700 K, at no pressure. r²SCAN relaxed the cells to zero pressure, though a cube keeps a shear stress of about 1 GPa, and aged them: it put a vacancy (neutral, and +2) or a proton at each O, or a hydride beside each metal atom, relaxed, undid that and relaxed again, and kept any form that was over 0.04 eV lower with no O–O or metal–metal bond. A wider search can still find lower ones. A sputtered or ALD film isn't made so, and its structure may differ.", "known_errors": "Against PySCF's r²SCAN with all electrons in 11 small molecules, the gradients at In, Ga and Zn were on average 10 to 12% too small with the usual potentials, and 2 to 4% with semicore ones, which free the next s and p shells. With either they were about 4% too small at O, and 3% too large at H. In four cells of amorphous InGaZnO₄, semicore potentials raised In's by 10%, Ga's by 9% and Zn's by 4%. No value here is corrected for that. In five defects' cells with the usual potentials, a cutoff of 600 eV or four k-points moved an element's in r²SCAN by under 1% on average. No larger cell was tried, and no second code has repeated a film.", "lab_check": "Against seven measured couplings of Zn, Ga and O in crystalline oxides and hydroxides, r²SCAN's median miss was 20%, which misses our bar of 15%, LAK's 20% and HSE06's 18%. r²SCAN's were 20 to 26% too small at three Ga, 43% at the one Zn, and up to 17% too large at three O. With semicore potentials, which we tried afterwards, its median miss was 18%. We found none at In or H, or in a film.", "series": "Quadrupole couplings: pairs of H in oxygen vacancies in amorphous In–Ga oxide (In:Ga = 1:2)", "cell": {"name": "cell 4, site 120", "atoms_with_no_defect": "In24 Ga48 O108", "side_Å": 13.1, "film's_density_g/cm³": 5.82}, "charge": "0", "hydrogen_is": "two H on metals", "metals_about_the_vacant_site_in_the_perfect_film": "Ga3", "atoms_within_4_Å_of_the_defect_or_described_below,_by_their_numbers_in_this_cell,_xyz_in_Å": "the vacant site: -0.16 -0.20 -0.34; H 179: 0.00 0.00 0.00; H 180: -1.85 -0.66 -1.43; Ga 32: -0.21 0.93 1.22; Ga 51: -1.78 -2.17 -1.96; Ga 63: -2.92 0.72 -2.03; O 103: -3.68 0.15 -0.32; Ga 48: 0.71 -2.29 -0.05; O 92: -0.87 -1.13 -3.62; O 165: 2.11 -1.13 -0.65; O 148: -2.80 -2.91 -0.49; Ga 57: 2.30 0.62 -1.10; O 152: -1.38 1.59 -2.74; O 86: 0.94 -0.89 2.35; O 168: -1.24 2.43 0.35; O 139: -3.59 -0.08 -3.54; O 151: -0.04 -2.82 -1.66; O 77: -1.93 0.67 2.01; O 142: 2.09 2.04 -0.01; O 124: 1.26 1.30 -2.48; O 162: -0.67 -2.76 1.13; Ga 37: -0.05 0.52 -3.54; O 130: 0.71 1.90 2.47; Ga 39: -2.98 1.61 0.61; O 85: -2.80 -3.35 -3.03; Ga 41: -2.32 -0.64 -4.81; O 173: -3.35 2.44 -1.23; O 84: -5.26 -1.68 -1.85; Ga 49: -0.14 -2.28 2.84; Ga 38: -5.46 -0.30 -0.65; In 16: -4.43 -3.52 -1.62; Ga 71: -2.48 -3.61 1.15; O 175: 2.18 -3.30 0.53", "about_this_form": ["The film doesn't go back once this defect is undone, so its changes include a lasting rearrangement."], "nuclei": [{"nucleus": "²H of atom 179", "is": "an H on metal", "neighbours_(and_how_many_O_each_metal_has)": "Ga at 1.55 Å (3 O); nearest O at 2.48 and 2.69 Å", "C_Q_MHz": {"r²SCAN": 0.079, "LAK": 0.083, "HSE06": 0.08}, "η": {"r²SCAN": 0.05, "LAK": 0.05, "HSE06": 0.06}}, {"nucleus": "²H of atom 180", "is": "an H on metal", "neighbours_(and_how_many_O_each_metal_has)": "Ga at 1.61 Å (4 O), Ga at 1.84 Å (4 O); nearest O at 2.28 and 2.45 Å", "C_Q_MHz": {"r²SCAN": 0.079, "LAK": 0.083, "HSE06": 0.082}, "η": {"r²SCAN": 0.28, "LAK": 0.27, "HSE06": 0.3}}, {"nucleus": "¹⁷O of atom 92", "is": "the most changed O within 4 Å", "neighbours_(and_how_many_O_each_metal_has)": "Ga at 1.84 Å (5 O), Ga at 1.94 Å (5 O), Ga at 2.16 Å (4 O)", "from_the_defect_Å": 2.45, "in_the_perfect_film": "Ga at 1.85 Å (4 O), Ga at 1.89 Å (4 O), Ga at 1.96 Å (5 O)", "moved_from_there_Å": 0.76, "in_the_perfect_film_in_r²SCAN": {"C_Q_MHz": 5.34, "η": 0.15}, "C_Q_MHz": {"r²SCAN": 4.72, "LAK": 4.55, "HSE06": 4.84}, "η": {"r²SCAN": 0.44, "LAK": 0.44, "HSE06": 0.44}}, {"nucleus": "⁷¹Ga of atom 32", "is": "the nearest metal to an H on metal", "neighbours": "O at 1.83, 1.91 and 2.02 Å; H at 1.55 Å; nearest metal Ga at 2.92 Å", "from_the_defect_Å": 1.55, "in_the_perfect_film": "O at 1.82, 1.87, 1.92 and 1.99 Å; nearest metal Ga at 2.87 Å", "moved_from_there_Å": 0.14, "in_the_perfect_film_in_r²SCAN": {"C_Q_MHz": -28.1, "η": 0.53}, "C_Q_MHz": {"r²SCAN": -37.9, "LAK": -38.1, "HSE06": -38.8}, "η": {"r²SCAN": 0.59, "LAK": 0.6, "HSE06": 0.6}}, {"nucleus": "⁷¹Ga of atom 51", "is": "the nearest metal to an H on metal", "neighbours": "O at 1.88, 1.89, 1.93 and 2.16 Å; H at 1.61 Å; nearest metal In at 2.99 Å", "from_the_defect_Å": 1.61, "in_the_perfect_film": "O at 1.84, 1.85, 1.87 and 1.89 Å; nearest metal In at 2.96 Å", "moved_from_there_Å": 0.34, "in_the_perfect_film_in_r²SCAN": {"C_Q_MHz": 22.8, "η": 0.73}, "C_Q_MHz": {"r²SCAN": -18.5, "LAK": -18.6, "HSE06": -18.9}, "η": {"r²SCAN": 0.55, "LAK": 0.55, "HSE06": 0.55}}], "other_atoms_within_4_Å": {"columns": "the atom (and its neighbours), its distance from the defect in Å, C_Q in MHz in the perfect film in r²SCAN, the same here in r²SCAN, LAK and HSE06, and η here in r²SCAN", "rows": ["Ga 63 (4 O and 1 H, was 4 O) 1.84 -30.9 21.5 21.5 22.5 0.39", "O 103 (Ga3) 2.28 5.02 5.61 5.33 5.73 0.46", "Ga 48 (4 O, was 6 O) 2.28 12.0 23.3 23.6 24.1 0.49", "O 165 (Ga3, was InGa3) 2.48 2.75 4.36 4.07 4.55 0.87", "O 148 (InGa2) 2.61 4.81 5.15 4.72 5.38 0.71", "Ga 57 (4 O) 2.62 -23.3 -18.8 -18.9 -19.5 0.94", "O 152 (InGa2) 2.65 4.85 5.69 5.34 5.92 0.18", "O 86 (Ga2, was Ga3) 2.69 4.08 4.13 3.90 4.31 0.97", "O 168 (In2Ga2) 2.75 1.99 -1.58 -1.46 -1.66 0.83", "O 139 (Ga3) 2.79 5.73 5.78 5.43 5.99 0.41", "O 151 (Ga3) 2.83 5.69 5.40 5.04 5.62 0.44", "O 77 (Ga3) 2.86 5.37 5.05 4.65 5.31 0.43", "O 142 (In2Ga) 2.92 3.28 4.79 4.47 5.01 0.56", "O 124 (InGa2) 2.97 5.70 4.07 3.83 4.21 0.20", "O 162 (Ga3) 3.00 5.77 5.83 5.36 6.07 0.70", "Ga 37 (5 O, was 4 O) 3.01 11.9 31.1 31.2 32.0 0.38", "O 130 (InGa2) 3.19 5.79 5.90 5.61 6.08 0.25", "Ga 39 (5 O) 3.25 15.2 11.3 11.4 11.7 0.48", "O 85 (InGa2) 3.28 6.01 6.31 6.05 6.44 0.61", "Ga 41 (5 O) 3.42 -11.4 9.3 9.3 9.7 0.17", "O 173 (In2Ga2) 3.45 3.09 2.53 2.48 2.51 0.87", "O 84 (InGa2) 3.58 5.31 5.19 4.84 5.39 0.33", "Ga 49 (4 O) 3.64 -12.2 -11.8 -11.8 -12.3 0.41", "Ga 38 (4 O) 3.70 -17.7 -14.0 -14.0 -14.8 0.41", "In 16 (6 O) 3.86 217 205 203 215 0.53", "Ga 71 (5 O) 3.96 14.6 -25.5 -25.7 -26.5 0.40", "O 175 (Ga3) 3.98 5.34 4.77 4.46 4.93 0.36"]}, "run_times": ["r²SCAN ground state, with core levels and field gradients, in VASP, 2 runs (180 to 181 atoms): 738 to 842 s each on 16 vCPUs (AMD EPYC).", "LAK ground state, with core levels and field gradients, in VASP (181 atoms): 921 s on 16 vCPUs (Intel Xeon).", "HSE06 ground state, with core levels and field gradients, in VASP (181 atoms): 3,909 s on 16 vCPUs (Intel Xeon)."]}